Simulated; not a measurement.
{"film": "amorphous In–Ga oxide (In:Ga = 1:5)", "defect": "an oxygen vacancy", "method": "Plane-wave PAW DFT in VASP 6.6.1, with the potentials In_d, Ga_d_GW, Zn, O and H, at 450 eV, in a periodic amorphous cell of about 72 metal atoms, made self-consistent at the one k-point (¼, ¼, ¼). Each run begins with a rough one in PBEsol, which in a charged cell gives a BRMIX warning, as it starts from neutral atoms. Every run is a single point at a structure that r²SCAN relaxed in our DFT code, in a cell that a learned potential had quenched. A defect's structure is a minimum from a search about one site. It needn't be the lowest there, nor its charge the stable one. The cell has one defect for about 100 O, and a uniform background cancels any charge. Its O are matched to the perfect film's by the least movement, which also names any vacant site, and a distance from the defect is from the nearest of that site and its H. r²SCAN and LAK are meta-GGAs, and HSE06 is a screened hybrid. A hyperfine coupling, as ESR or ENDOR sees it, is between the cell's one unpaired electron and a nucleus, with the atoms at rest, scalar relativity and no spin–orbit coupling. It has an isotropic (Fermi contact) part and a dipolar one, and its principal values include both. The core's polarisation is included for O, and left out for the metals. The nuclear g-factors are 5.586 for ¹H, −0.758 for ¹⁷O, 1.231 for ¹¹⁵In, 1.344 for ⁶⁹Ga and 0.350 for ⁶⁷Zn, from PySCF's table. An atom's spin is that within its own sphere, so the atoms' spins add up to less than one, and H's small sphere holds only about 37% of a neutral H atom's. The spread is the share of the atoms over which the spin lies, by the participation ratio of their spins' sizes. The pattern's standard deviation is that in field of all the ESR lines together, resolved splittings included, from the couplings of all the cell's In, Ga and H, taken as those isotopes, over all directions, at a g of 2 and in a much greater field. It isn't one line's width, and where one nucleus gives most of it, ESR may see separate lines. In, Ga and Zn count as bonded to O within 2.65, 2.35 and 2.5 Å, and to H within 2.45, 2.2 and 2.25, and H to O within 1.3.", "film's_making": "The film is modelled by 8 cubic, periodic and stoichiometric cells of 180 atoms, with no surface and no hydrogen of their own. A learned potential cooled each from a melt, at 10 K/ps from 1,900 to 700 K, at no pressure. r²SCAN relaxed the cells to zero pressure, though a cube keeps a shear stress of about 1 GPa, and aged them: it put a vacancy (neutral, and +2) or a proton at each O, or a hydride beside each metal atom, relaxed, undid that and relaxed again, and kept any form that was over 0.04 eV lower with no O–O or metal–metal bond. A wider search can still find lower ones. A sputtered or ALD film isn't made so, and its structure may differ.", "known_errors": "Such a form is almost never the stable one, and many sites have none. Of about 2,100, 99% lay over the mean of the two neighbouring charges in HSE06, and a neutral H atom by 1.7 to 3.2 eV. In eight small radicals in r²SCAN, each element's largest principal values were on average within 3% of those of PySCF with all electrons. In another, whose spin lies in a p orbital of O, r²SCAN's isotropic part there was 50% too large, and HSE06's 4%. At a Zn with spin in its d shell, the core's term that is left out can exceed the isotropic coupling. In six defects' cells in r²SCAN, four k-points moved the largest isotropic coupling by at most 3%, though in three the gap closed, so a larger cell, which wasn't tried, might not hold the electron so. LAK's and HSE06's values are at r²SCAN's structure, and would differ at their own. No second code has repeated a film.", "lab_check": "Against the largest principal values at ten nuclei, of interstitial Zn in ZnSe, H in CaF₂, muonium in MgO and the radicals ZnH, GaO and InO, HSE06's median miss was 5%, with eight within 30%, which passes our bars of 15% and three quarters. r²SCAN's was 5%, and LAK's 6%. But the only Ga and In among them, in GaO and InO, were 46 and 68% too small in HSE06, 30 and 44% in r²SCAN, and 10 and 12% in LAK. We found no measured coupling of a vacancy, or in a film.", "series": "Hyperfine couplings: oxygen vacancies in amorphous In–Ga oxide (In:Ga = 1:5)", "cell": {"name": "cell 1, site 81", "atoms_with_no_defect": "In12 Ga60 O108", "side_Å": 12.97, "film's_density_g/cm³": 5.5}, "charge": "+1", "metals_about_the_vacant_site_in_the_perfect_film": "InGa3", "atoms_within_4_Å_of_the_defect_or_described_below,_by_their_numbers_in_this_cell,_xyz_in_Å": "the vacant site: 0.00 0.00 0.00; Ga 45: -1.62 -1.00 0.04; Ga 60: 0.32 1.38 -1.71; O 104: 0.78 -0.24 2.11; Ga 23: 0.50 1.49 1.63; O 161: -0.35 -2.32 -0.31; O 177: 0.73 2.29 -0.07; In 6: 1.71 -1.65 -0.64; O 78: 1.78 0.22 -1.70; O 133: -1.28 1.92 1.66; O 175: -0.86 0.42 -2.83; O 101: -2.23 -0.99 1.82; O 118: -2.73 -0.76 -1.45; Ga 54: -0.40 -1.10 3.24; O 166: 2.11 -2.70 1.08; O 171: -1.86 2.60 -1.79; In 7: -1.64 3.27 0.17; Ga 69: -2.73 0.83 2.40; Ga 63: -2.73 0.94 -2.39; O 144: 1.84 2.37 2.62; In 8: 2.72 3.30 0.00; Ga 20: -3.47 -2.01 2.96", "electrons": "one more than O²⁻, OH⁻, H⁻ and H₂ need", "spin's_spread": {"r²SCAN": 0.04, "LAK": 0.038, "HSE06": 0.034}, "atom_with_the_most_spin_in_its_sphere": {"r²SCAN": "Ga 45", "LAK": "Ga 45", "HSE06": "Ga 45"}, "nuclei,_which_are_any_H_and_the_atoms_with_the_most_spin_or_contact_density": [{"nucleus": "⁶⁹Ga of atom 45", "neighbours": "O at 1.87, 1.87 and 1.89 Å; nearest metal Ga at 3.19 Å", "from_the_defect_Å": 1.9, "in_the_perfect_film": "O at 1.86, 1.86, 1.88 and 1.91 Å; nearest metal In at 3.24 Å", "moved_from_there_Å": 0.18, "spin_in_s,_p_and_d": {"r²SCAN": "0.110 0.081 0.011", "LAK": "0.112 0.081 0.010", "HSE06": "0.113 0.082 0.013"}, "isotropic_coupling_MHz": {"r²SCAN": 2196, "LAK": 2244, "HSE06": 2213}, "principal_values_MHz": {"r²SCAN": [2140, 2142, 2306], "LAK": [2182, 2184, 2365], "HSE06": [2156, 2158, 2325]}}, {"nucleus": "¹⁷O of atom 161", "neighbours_(and_how_many_O_each_metal_has)": "Ga at 1.87 Å (3 O), Ga at 1.92 Å (4 O), In at 2.19 Å (5 O)", "from_the_defect_Å": 2.37, "in_the_perfect_film": "Ga at 1.86 Å (4 O), Ga at 1.89 Å (4 O), In at 2.35 Å (6 O), In at 2.36 Å (6 O)", "moved_from_there_Å": 0.32, "spin_in_s,_p_and_d": {"r²SCAN": "0.009 0.045 0.000", "LAK": "0.009 0.050 0.000", "HSE06": "0.009 0.043 0.000"}, "isotropic_coupling_MHz": {"r²SCAN": -80, "LAK": -80, "HSE06": -83}, "principal_values_MHz": {"r²SCAN": [-71, -71, -98], "LAK": [-71, -71, -98], "HSE06": [-74, -74, -102]}}, {"nucleus": "¹⁷O of atom 118", "neighbours_(and_how_many_O_each_metal_has)": "Ga at 1.87 Å (3 O), Ga at 1.88 Å (5 O), Ga at 1.94 Å (5 O)", "from_the_defect_Å": 3.18, "in_the_perfect_film": "Ga at 1.86 Å (4 O), Ga at 1.89 Å (5 O), Ga at 1.97 Å (5 O)", "moved_from_there_Å": 0.13, "spin_in_s,_p_and_d": {"r²SCAN": "0.008 0.039 0.000", "LAK": "0.008 0.042 0.000", "HSE06": "0.009 0.037 0.000"}, "isotropic_coupling_MHz": {"r²SCAN": -78.6, "LAK": -79.0, "HSE06": -81.4}, "principal_values_MHz": {"r²SCAN": [-70.4, -70.8, -94.5], "LAK": [-70.8, -71.2, -95.1], "HSE06": [-73.2, -73.6, -97.4]}}, {"nucleus": "⁶⁹Ga of atom 60", "neighbours": "O at 1.86, 1.87, 1.88 and 1.92 Å; nearest metal Ga at 3.01 Å", "from_the_defect_Å": 2.22, "in_the_perfect_film": "O at 1.87, 1.92, 1.92, 1.95 and 2.07 Å; nearest metal Ga at 3.07 Å", "moved_from_there_Å": 0.17, "spin_in_s,_p_and_d": {"r²SCAN": "0.010 0.009 0.005", "LAK": "0.008 0.007 0.005", "HSE06": "0.010 0.010 0.005"}, "isotropic_coupling_MHz": {"r²SCAN": 195, "LAK": 164, "HSE06": 181}, "principal_values_MHz": {"r²SCAN": [187, 188, 212], "LAK": [155, 156, 182], "HSE06": [172, 173, 199]}}, {"nucleus": "⁶⁹Ga of atom 20", "neighbours": "O at 1.85, 1.89, 1.92, 1.97 and 2.11 Å; nearest metal Ga at 2.91 Å", "from_the_defect_Å": 4.99, "in_the_perfect_film": "O at 1.86, 1.89, 1.91, 2.00 and 2.09 Å; nearest metal Ga at 2.91 Å", "moved_from_there_Å": 0.02, "spin_in_s,_p_and_d": {"r²SCAN": "0.006 0.004 0.001", "LAK": "0.005 0.004 0.001", "HSE06": "0.005 0.004 0.001"}, "isotropic_coupling_MHz": {"r²SCAN": 108, "LAK": 96, "HSE06": 96}, "principal_values_MHz": {"r²SCAN": [105, 105, 115], "LAK": [93, 93, 103], "HSE06": [93, 93, 102]}}, {"nucleus": "¹¹⁵In of atom 8", "neighbours": "O at 2.09, 2.10, 2.11, 2.18 and 2.24 Å; nearest metal Ga at 3.19 Å", "from_the_defect_Å": 4.28, "in_the_perfect_film": "O at 2.09, 2.12, 2.17, 2.19, 2.20 and 2.54 Å; nearest metal Ga at 3.17 Å", "moved_from_there_Å": 0.12, "spin_in_s,_p_and_d": {"r²SCAN": "0.004 0.002 0.000", "LAK": "0.003 0.002 0.000", "HSE06": "0.004 0.002 0.000"}, "isotropic_coupling_MHz": {"r²SCAN": 121, "LAK": 95, "HSE06": 105}, "principal_values_MHz": {"r²SCAN": [119, 119, 125], "LAK": [93, 93, 99], "HSE06": [103, 103, 109]}}], "ESR_pattern's_standard_deviation_mT": {"whole": {"r²SCAN": 90.4, "LAK": 91.2, "HSE06": 90.3}, "without_the_nucleus_that_adds_most": {"r²SCAN": 21.6, "LAK": 16.4, "HSE06": 18.3}}, "run_times": ["r²SCAN single point with spin, and hyperfine couplings, in VASP (179 atoms): 1,971 s on 16 vCPUs (AMD EPYC).", "LAK single point with spin, and hyperfine couplings, in VASP (179 atoms): 1,777 s on 16 vCPUs (Intel Xeon).", "HSE06 single point with spin, and hyperfine couplings, in VASP (179 atoms): 4,247 s on 32 vCPUs (AMD EPYC)."]}